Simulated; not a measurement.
{"formula": "Mo0.95Zr0.05S2", "space_group": "R3m", "property": "random alloy", "of": {"alloy": "Mo1-xZrxS2", "x": 0.05}, "method": {"name": "r²SCAN+rVV10 on a special quasirandom cell of 60 atoms, at 0 K and without the entropy of mixing", "program": "The DFT code, and icet 4.0 for the arrangement", "known_error": "We have no test on such alloys, and in our tests on eight alloys of two metals, the mixing energy missed the measured or fitted one by 17 meV per atom on average, and by 48 in Cu–Au."}, "notes": ["In our tests two codes' mixing energies differed by up to 1.3 meV per atom, which here would be 0.08 eV in the interaction parameter.", "The cell holds a single Zr atom, so it shows an isolated impurity and no clusters.", "The distances are means over each shared site's 6 nearest atoms.", "The formation energy is relative to bcc Mo, ω-Zr (lower in r²SCAN+rVV10 than its usual form) and orthorhombic S₈."], "structure": {"cell": {"a": 3.203, "c": 18.324}, "sites": [[{"Mo": 0.95, "Zr": 0.05}, "3a", 0, 0, 0], ["S", "3a", 0, 0, 0.249], ["S", "3a", 0, 0, 0.4177]], "relaxed_in": "r²SCAN+rVV10", "starting_structure": "one between the relaxed MoS2 and ZrS2, both begun in the structure of MoS2, which is a measured one from the Crystallography Open Database"}, "values": {"mixing_energy_meV_per_atom": 14.3, "interaction_parameter_eV_per_shared_site": 0.901, "formation_energy_eV_per_atom": -1.006, "density_g_per_cm3": 4.89, "volume_Å3_per_atom": 18.09, "volume_above_vegards_law_percent": -0.9, "mean_nearest_neighbour_distances_Å": {"Mo–S": 2.4, "Zr–S": 2.52}}, "ground_state": {"method": "r²SCAN+rVV10", "program": "dft", "energy_above_hull_meV_per_atom": 25}, "notes_on_the_results": {"notes": ["The cell has no gap in r²SCAN+rVV10, so HSE06 wasn't run.", "By a learned potential, ZrS2 would distort in this structure and gain 4 meV per atom. Its energy and volume leave that out, while the alloy's cell was free to distort, so the mixing energy may be too low, and the departure from Vegard's law may be the distortion's.", "Among measured and predicted phases the hull is of MoS2 (P6_3/mmc) and ZrS2 (P-3m1), and lies 11 meV per atom below the end members in this structure, from which the mixing energy is taken.", "The mixing energy takes the end members on the cell's own k-points, and would be 14.3 meV per atom with them on their usual meshes. In our tests on small cells of metals, the k-points left errors of up to 4 meV per atom in the mixing energy.", "Neither end member was found to have moments, and the cell was calculated without spin. Another cell, which was started with parallel spins on Zr, gave a mixing energy of 14.3 meV per atom, at x = 0.05.", "The structure is the supercell's average, in MoS2's symmetry, and the atoms lie up to 0.14 Å from its sites. A learned potential took the relaxation's first steps, and DFT finished it."]}, "run_times": {"this_property": ["r²SCAN+rVV10 single point (3 atoms, 196 k-points, spin-polarised): 3 s on 4 vCPUs (AMD EPYC).", "r²SCAN+rVV10 relaxation, 2 runs (3 atoms): 4 s (196 k-points, 8 steps) and 4 s (722 k-points, 3 steps) on 4 vCPUs (AMD EPYC).", "r²SCAN+rVV10 single point with band energies, 2 runs (3 atoms, 196 k-points): 3 s (bands at 38 k-points) and 4 s (bands at 151 k-points) on 4 vCPUs (AMD EPYC).", "The learned potential PET-MAD, first guess at the structure, which DFT may not use (3 atoms): 15 s on 4 vCPUs (AMD EPYC).", "r²SCAN+rVV10 single point, 6 runs (3 atoms): from 7 s (648 k-points) to 54 s (3,600 k-points) on 4 vCPUs (Intel Xeon), summing to 2.3 min.", "r²SCAN+rVV10 single point, 4 runs (60 atoms): from 37 s (48 k-points) to 6.6 min (180 k-points) on 16 vCPUs, summing to 14 min.", "r²SCAN+rVV10 relaxation, 4 runs (3 atoms): from 7 s (196 k-points, 5 steps) to 10 s (256 k-points, 7 steps) on 4 vCPUs (Intel Xeon), summing to 35 s.", "r²SCAN+rVV10 relaxation, 3 runs (60 atoms, 3×3×3 k-mesh): from 1.8 min to 4.7 min (both of those: spin-polarised, 6 steps) on 16 vCPUs, summing to 8.8 min.", "r²SCAN+rVV10 single point with band energies, 3 runs (3 atoms, 432 k-points): from 5 s (bands at 12 k-points) to 11 s (bands at 181 k-points) on 4 vCPUs (Intel Xeon), summing to 23 s.", "r²SCAN+rVV10 single point with band energies, 2 runs (60 atoms, 48 k-points): 63 s (bands at 37 k-points) and 6.0 min (bands at 143 k-points) on 16 vCPUs.", "The learned potential PET-OMat, relaxations of the shaken end members, with the choice of their supercell (60 atoms): 2.4 min on 4 vCPUs (AMD EPYC).", "icet and the learned potential PET-OMat, search for a special quasirandom structure, and its relaxation to start DFT from (60 atoms): 62 s on 4 vCPUs (AMD EPYC).", "Together these used 8.5 vCPU-hours.", "Its runs, timed or not, include those on its pure end members."]}}